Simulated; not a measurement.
{"step": "SiH3CH3* → CH3* + SiH3*", "face": "tetragonal MoSi₂(112)", "about": "Part of a network of reactions for the thermal atomic layer deposition of MoSi2 on itself. The slab was cut from the crystal at rev-vdW-DF2's lattice (a = 3.215, c = 7.867 Å), and is 8.3 Å thick, with its lowest 57% of atoms held and Si outermost. In rev-vdW-DF2 it had the lowest surface energy of 19 endings of 9 low-index faces that aren't polar, each in its smallest cell, at chemical potentials midway between those of the film's equilibria with its two neighbouring solids. In rev-vdW-DF2's tests of this slab with Cl, CO and an adatom, a finer k-mesh than the energies' moved an energy of adsorption by up to 0.02 eV (1.8%), a wider cell (where the site was the same) by 0.03 eV (2.3%), and more held layers by 0.09 eV (7.4%), where the percentages are of those energies' mean size. Its outer atoms shift off their symmetric places, in patterns that lie within 0.02 eV a cell of one another. The film is taken to be this form of the crystal, though it may grow in another, or be amorphous.", "method": "Plane-wave PAW DFT in our DFT code. rev-vdW-DF2 made the structures and vibrations, from starts that learned potentials proposed, and r²SCAN+rVV10, optB88-vdW and RPBE are single points on those structures. optB88-vdW is close kin to rev-vdW-DF2, so their agreement shows little, and RPBE has no dispersion, so it binds large fragments too weakly. A star marks what is adsorbed. Each fragment is alone in its cell on a clean face, where a film that grows is crowded and rough. Energies are electronic, with no zero-point energy unless they say so. The slab is Mo24Si60, with its lowest 48 atoms held, in a cell of 1.24 nm² by 25 Å, with a dipole correction. Its k-mesh is 2×2 shifted for structures and 3×3 for energies, which are extrapolated from a Gaussian smearing of 0.2 eV. Each energy had a search for lower electronic states. rev-vdW-DF2's also tested for a magnet, and the other methods have spin only where it found one. Wavenumbers are with the slab held still, so by the reduced mass the stretch of a bond to one of its atoms is too low, by up to about half where that atom is much the lighter. Reactants and products are each at their lowest found, and apart, from runs that aren't among those timed here. For a metal complex that any cycle doses, a whole silane, H2, O2, O3 and N2O, that is only among the forms in which it lands from the gas. Free molecules and solids were relaxed in rev-vdW-DF2 too, in cells and meshes of their own, and each method has one cutoff for them and the slab. Atoms count as bonded within 1.22 times the sum of their covalent radii plus 0.1 Å, and hollows of different stacking aren't told apart.", "search": "The learned potential PET-MAD began 18 scans and 40 guesses with the bonds half made, and refined the lowest, which it also tried at 24 other places. Another learned potential climbed from 32 copies of the lowest tops. DFT tried 3 of the lowest paths, and a lower one may exist. Moves between sites and conformers are taken to be faster than the step. One calculator jumped between all these structures, which is the likely cause of any warning on its trajectory's energy.", "known_errors": ["Against 15 barriers of small molecules on Ru, Rh, Ir and NiAl, derived from measurements (three are those of functionals that match molecular beams, one of them RPBE), the mean absolute error was 0.41 eV (46% of the mean size) in rev-vdW-DF2, 0.50 (55%) in r²SCAN+rVV10, 0.35 (39%) in optB88-vdW and 0.16 (18%) in RPBE. On average rev-vdW-DF2 put the 7 from the gas 0.56 eV (77%) too low, the 5 splittings on the surface 0.29 eV (31%) too low and the 3 recombinations 0.28 eV (22%) too high. In rev-vdW-DF2, 29 differences between them of over 0.2 eV (0.87 on average) were 58% off, and 86% had the right sign. So rev-vdW-DF2 missed our pass mark (0.2 eV and 25%, with differences under 50% off and 85% right in sign). RPBE met it. Trends between faces are barely tested. No measured case had a halogen, a precursor or a large ligand, or was on Mo or a silicide.", "A random 162 steps were searched again on PET-MAD alone, about three times as hard and from another seed. In rev-vdW-DF2 its top was over 0.1 eV lower (about 14% of a typical barrier) in 24, and that much higher in 11. Only 10 of the lower ones were converged saddles that lead to the products, and those were at most 0.5 eV lower.", "As a test of the program alone, VASP made r²SCAN+rVV10 single points on the same structures for 1099 steps of smaller fragments without spin. Its barriers differed from our DFT code's by a mean 0.004 eV (0.6% of their mean size), and by at most 0.03."], "outcome": "The top is a saddle that was converged on DFT's forces, with a negative curvature along its mode. DFT relaxations from its two sides gave the structures before and after it. Those could stop at 0.05 eV/Å, so either may be a shelf and no true minimum.", "top_above_the_reactants_eV": {"rev-vdW-DF2": 1.24, "r²SCAN+rVV10": 1.25, "optB88-vdW": 1.35, "RPBE": 1.48, "range": "0.24 eV, 18% of their mean size (0.11 eV without RPBE)"}, "top_above_the_free_molecule_eV": {"rev-vdW-DF2": 0.93, "r²SCAN+rVV10": 0.93, "optB88-vdW": 0.97, "RPBE": 1.62, "range": "0.69 eV, 62% of their mean size (0.04 eV without RPBE)", "signs": "agree"}, "reaction_energy_eV": {"rev-vdW-DF2": -1.09, "r²SCAN+rVV10": -1.25, "optB88-vdW": -1.08, "RPBE": -1.08, "range": "0.17 eV, 15% of their mean size (0.17 eV without RPBE)", "signs": "agree"}, "rates": {"about": "By transition-state theory, at kT/h over the highest in free energy of the top and the two sides, with no tunnelling, diffusion or count of equivalent paths. Where two fragments meet, a constant is per site, and is to be multiplied by both coverages. The adsorbate's atoms vibrate harmonically on a rigid slab, with imaginary modes and those under 50 cm⁻¹ raised to that, which understates the entropy of what is loosely bound.", "°C": [200, 300, 400], "forward": {"rev-vdW-DF2_zero_point_change_to_the_top_eV": -0.04, "rev-vdW-DF2_prefactor_over_the_top_at_300_°C_per_s": "1.1e+11", "log10_rate_constant_per_s": {"rev-vdW-DF2": [-1.8, 0.4, 2.0], "r²SCAN+rVV10": [-1.9, 0.4, 2.0], "optB88-vdW": [-2.9, -0.5, 1.2], "RPBE": [-4.3, -1.6, 0.3], "range": [2.5, 2.0, 1.7], "range_without_RPBE": [1.1, 0.9, 0.8]}}, "backward": {"rev-vdW-DF2_zero_point_change_to_the_top_eV": -0.02, "rev-vdW-DF2_prefactor_over_the_top_at_300_°C_per_s": "7.9e+11", "log10_rate_constant_per_s": {"rev-vdW-DF2": [-12.8, -8.5, -5.5], "r²SCAN+rVV10": [-14.5, -9.9, -6.7], "optB88-vdW": [-13.8, -9.3, -6.1], "RPBE": [-15.2, -10.5, -7.2], "range": [2.4, 2.0, 1.7], "range_without_RPBE": [1.7, 1.4, 1.2]}}, "from_the_gas": {"about": "Of an ideal gas that is trapped at every collision, and then either leaves or takes this step, on 15 sites a nm².", "collisions_per_site_and_s_at_10_Pa": [12000.0, 11000.0, 10000.0], "log10_chance_per_collision": {"rev-vdW-DF2": [-13.6, -11.8, -10.4], "r²SCAN+rVV10": [-13.6, -11.8, -10.5], "optB88-vdW": [-14.1, -12.1, -10.7], "RPBE": [-20.9, -17.8, -15.6], "range": [7.3, 6.0, 5.2], "range_without_RPBE": [0.5, 0.3, 0.3]}}}, "in_rev-vdW-DF2": {"apart": {"SiH3CH3*": "no bond to the slab", "CH3*": "C to 1 Si", "SiH3*": "Si to 1 Si"}, "along_the_path": {"before": {"eV_against_the_top_on_the_structures_mesh": -1.23, "parting_C1–Si5_Å": 1.88, "bonded": "no bond to the slab"}, "top": {"eV_against_the_top_on_the_structures_mesh": 0.0, "parting_C1–Si5_Å": 2.22, "bonded": "C to 1 Si; Si to 1 Si"}, "after": {"eV_against_the_top_on_the_structures_mesh": -2.12, "parting_C1–Si5_Å": 3.06, "bonded": "C to 1 Si; Si to 1 Mo and 2 Si; H to 1 Si"}}, "at_the_top": {"bonds_to_the_slab_Å": {"C1–Si(s)": [2.24], "Si5–Si(s)": [2.49]}, "own_bonds_Å": {"C1–H2": 1.1, "C1–H3": 1.09, "C1–H4": 1.1, "C1–Si5": 2.22, "Si5–H6": 1.52, "Si5–H7": 1.49, "Si5–H8": 1.5}, "bader_charge_e": -0.16, "bader_charges_e": {"C1": -0.61, "H2": 0.05, "H3": 0.05, "H4": 0.04, "Si5": 2.23, "H6": -0.62, "H7": -0.65, "H8": -0.65}, "work_function_eV": {"clean": 4.58, "with_it": 4.23}, "largest_move_of_a_slab_atom_Å": 0.48, "wavenumbers_cm-1": "236i 67 97 113 170 218 321 334 564 597 662 722 833 920 930 1167 1366 1381 1852 2109 2141 2934 2999 3070", "structure_Å": "C1 0.00 0.00 2.24; H2 0.03 0.35 3.28; H3 -0.86 -0.66 2.13; H4 0.95 -0.52 2.05; Si5 -0.18 2.20 2.08; H6 -0.30 3.49 1.26; H7 1.11 2.35 2.82; H8 -1.35 2.19 3.01; Si(s) -0.02 0.70 0.10"}}, "notes": ["SiH3CH3* is taken as it lands from the gas, with no full bond from its Si to the slab. A form with one may be much lower, and may be the one in which it lands on another face.", "In RPBE the reactant lies above the free molecule at this structure, so that method's rates here mean little."], "doubts": ["Some of these results are doubtful; see the notes after them."], "notes_on_the_results": {"doubts": ["The top moves distant atoms of the slab by up to 0.45 Å, so its energy may include a change of the face itself."]}, "run_times": ["a search for a fragment's poses with the learned potential PET-MAD (92 atoms): 334 s on 16 vCPUs (AMD EPYC).", "a search for a step's saddles with the learned potential PET-MAD (92 atoms): 2,415 s on 16 vCPUs (AMD EPYC).", "rev-vdW-DF2 search for a saddle and its ends in our DFT code, with the learned potential PET-MAD choosing the steps, 2 runs (92 atoms): 651 to 720 s each on 16 vCPUs (AMD EPYC).", "rev-vdW-DF2 relaxation of a slab in our DFT code (84 atoms): 23 s on 16 vCPUs (AMD EPYC).", "rev-vdW-DF2 single point on a slab in our DFT code, with a search for lower electronic states, 3 runs (84 to 92 atoms): 16 to 319 s each on 16 vCPUs (AMD EPYC).", "r²SCAN+rVV10 single point on a slab in our DFT code, with a search for lower electronic states, 2 runs (84 to 92 atoms): 92 to 136 s each on 16 vCPUs (AMD EPYC).", "optB88-vdW single point on a slab in our DFT code, with a search for lower electronic states, 2 runs (84 to 92 atoms): 29 to 52 s each on 16 vCPUs (AMD EPYC).", "RPBE single point on a slab in our DFT code, with a search for lower electronic states, 2 runs (84 to 92 atoms): 41 to 48 s each on 16 vCPUs (AMD EPYC).", "searches for saddles and their ends with a learned potential, and not DFT (92 atoms): 31 s on one shared H100.", "rev-vdW-DF2 force constants of an adsorbate by finite differences in our DFT code, 2 runs (92 atoms): 285 to 336 s each on 16 vCPUs (AMD EPYC)."]}